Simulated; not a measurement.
{"material": "amorphous Nd₁O₀.₉₁N₀.₃₉ on 3C-SiC", "family": "amorphous insulators on silicon, germanium and other cubic channels", "design": {"channel": "3C-SiC", "host": "Nd", "guest": null, "share": 0.3, "nitrogen": 0.3}, "what": "one periodic stack of amorphous Nd₁O₀.₉₁N₀.₃₉ and 3C-SiC(001), with two interfaces", "formula": "Nd35C60N19O44Si70", "method": "A stack is periodic, with two abrupt interfaces on 3C-SiC(001), and has no native oxide, interlayer, hydrogen or fixed charge. Both of the channel's faces end in Si. The insulator has just enough extra anions to take the electrons of the faces' cut bonds. The insulator was melted and quenched between the faces by the learned potential PET-MAD, with every mass set to 25 u, under restraints that keep the channel whole, its back bonds free of anions, the anions apart and the film unpolarised. Then r²SCAN relaxed it for up to about eight steps at one k-point, with the channel's inner planes held, and lined up the two sides by the potentials at their atoms. The insulator's edges are medians over 6 cells of the glass alone, which PET-MAD quenched and r²SCAN relaxed. They are from PBE0 with 1/ε∞ of exact exchange, in one snapshot of PET-MAD's zero-point and 300 K vibrations. The channel's edges are HSE06's at r²SCAN's lattice, with the valence edge raised as spin–orbit coupling raises r²SCAN's. The code is our DFT code, but for the channel's lattice and spin–orbit shift and the glass's ε∞, which are VASP's.", "check_against_measurements": {"summary": "This method failed its check, against internal photoemission from one group on 12 channels and photoemission from seven groups on silicon. Between channels, a change in the insulator's conduction edge over the channel's valence edge was 0.68 eV off (root mean square), where 0.5 was allowed and predicting no change gives 0.70. A change of insulator was 0.69 eV off for electrons, against 0.64, and 0.87 for holes, against 0.92. Without silica, both were about twice as far off as predicting no change. Against internal photoemission, the conduction edges of insulators other than silica lay 0.5 eV too low on silicon, on average, and 0.5 eV too high on germanium. Barriers for holes were 0.7 eV too high on average, and Al₂O₃'s and HfO₂'s on silicon 0.9 to 2.3 eV too high. Nine of the alloy channels weren't compared, SiGe among them. The channel's gap, which the barrier for electrons subtracts, is unchecked, as are the density, the permittivity and the bonds.", "properties": {}}, "known_limit": "Where our DFT code holds a lanthanide's 4f shell in the core, it uses pslibrary's PAW files with an added f projector. That projector was set by agreement with VASP, so a repeat in VASP isn't wholly independent.", "caveats": ["The potential feels no long-range field, and it sets where the ions near the interface end up, and so the interface's dipole. Melting eight pairs again in r²SCAN moved their mean barriers by up to 0.7 eV, and the standard errors leave that out.", "A stack has a gap if r²SCAN gives it over 0.3 eV at its one k-point. The others are averaged in, and the mean is unsound if they are the majority.", "The learned potential treated Nd as La. DFT has Nd with its 4f shell in the core, so the edges leave out any 4f levels.", "By our own rule, a cell is partly crystallised if its cations' strongest Bragg peak is over half a perfect crystal's. Glassy ones have 0.15 to 0.4 of it, and some lie between.", "The hybrid's gaps of these glasses can miss those of real films by about 2 eV either way. Silica's is 9.9 eV against a measured 8.9 (Afanas'ev and Stesmans, 2000)."], "this_stack": {"electron_barrier_ev": 1.076, "hole_barrier_ev": -0.481, "r2scan_gap_at_one_k_point_ev": 1.435}, "mean_of_all_stacks": {"electron_barrier_ev": 0.916, "hole_barrier_ev": -0.321, "percent_with_a_gap": 90.0}, "partly_crystallised": false, "strongest_bragg_peak_of_the_cations": 0.312, "mean_atom_of_the_channel_faces": {"bonds_to_insulator_anions": 2.0, "bonds_to_insulator_cations": 0.0, "bonds_along_the_face": 0.0, "share_with_under_four_bonds": 0.0}, "largest_force_left_ev_angstrom": 0.39, "quench_ps": 14.1, "structure_from_learned_potential": {"lattice_angstrom": [[8.708, 4.354, 0.0], [-4.354, 8.708, 0.0], [0.0, 0.0, 33.54]], "sites_fractional": [["Si", 0.0091, 0.0038, 0.3883], ["Si", 0.294, 0.0993, 0.3899], ["Si", 0.1738, 0.3878, 0.3853], ["Si", 0.4686, 0.4823, 0.3934], ["Si", 0.4038, 0.7971, 0.3903], ["Si", 0.701, 0.9009, 0.3891], ["Si", 0.6027, 0.1992, 0.3904], ["Si", 0.8895, 0.3024, 0.391], ["Si", 0.8267, 0.6158, 0.3948], ["Si", 0.125, 0.7063, 0.3878], ["C", 0.245, 0.244, 0.3558], ["C", 0.353, 0.949, 0.3582], ["C", 0.4522, 0.6433, 0.3599], ["C", 0.5436, 0.3479, 0.3589], ["C", 0.6496, 0.0495, 0.3579], ["C", 0.7564, 0.7508, 0.359], ["C", 0.8454, 0.4575, 0.3602], ["C", 0.9464, 0.1514, 0.3573], ["C", 0.0556, 0.852, 0.3569], ["C", 0.1492, 0.5497, 0.3555], ["Si", 0.0957, 0.1975, 0.3238], ["Si", 0.2035, 0.9015, 0.3242], ["Si", 0.3013, 0.5985, 0.3243], ["Si", 0.3972, 0.2981, 0.3244], ["Si", 0.5, 0.9998, 0.3247], ["Si", 0.6027, 0.6964, 0.326], ["Si", 0.6962, 0.4034, 0.3263], ["Si", 0.7994, 0.1001, 0.3246], ["Si", 0.9034, 0.801, 0.3245], ["Si", 0.9966, 0.5016, 0.3246], ["C", 0.15, 0.05, 0.2921], ["C", 0.45, 0.15, 0.2921], ["C", 0.35, 0.45, 0.2921], ["C", 0.65, 0.55, 0.2921], ["C", 0.55, 0.85, 0.2921], ["C", 0.85, 0.95, 0.2921], ["C", 0.75, 0.25, 0.2921], ["C", 0.05, 0.35, 0.2921], ["C", 0.95, 0.65, 0.2921], ["C", 0.25, 0.75, 0.2921], ["Si", 0.0, 0.0, 0.2596], ["Si", 0.3, 0.1, 0.2596], ["Si", 0.2, 0.4, 0.2596], ["Si", 0.5, 0.5, 0.2596], ["Si", 0.4, 0.8, 0.2596], ["Si", 0.7, 0.9, 0.2596], ["Si", 0.6, 0.2, 0.2596], ["Si", 0.9, 0.3, 0.2596], ["Si", 0.8, 0.6, 0.2596], ["Si", 0.1, 0.7, 0.2596], ["C", 0.25, 0.25, 0.2272], ["C", 0.35, 0.95, 0.2272], ["C", 0.45, 0.65, 0.2272], ["C", 0.55, 0.35, 0.2272], ["C", 0.65, 0.05, 0.2272], ["C", 0.75, 0.75, 0.2272], ["C", 0.85, 0.45, 0.2272], ["C", 0.95, 0.15, 0.2272], ["C", 0.05, 0.85, 0.2272], ["C", 0.15, 0.55, 0.2272], ["Si", 0.1, 0.2, 0.1947], ["Si", 0.2, 0.9, 0.1947], ["Si", 0.3, 0.6, 0.1947], ["Si", 0.4, 0.3, 0.1947], ["Si", 0.5, 1.0, 0.1947], ["Si", 0.6, 0.7, 0.1947], ["Si", 0.7, 0.4, 0.1947], ["Si", 0.8, 0.1, 0.1947], ["Si", 0.9, 0.8, 0.1947], ["Si", 1.0, 0.5, 0.1947], ["C", 0.15, 0.05, 0.1623], ["C", 0.45, 0.15, 0.1623], ["C", 0.35, 0.45, 0.1623], ["C", 0.65, 0.55, 0.1623], ["C", 0.55, 0.85, 0.1623], ["C", 0.85, 0.95, 0.1623], ["C", 0.75, 0.25, 0.1623], ["C", 0.05, 0.35, 0.1623], ["C", 0.95, 0.65, 0.1623], ["C", 0.25, 0.75, 0.1623], ["Si", 0.0, 0.0, 0.1298], ["Si", 0.3, 0.1, 0.1298], ["Si", 0.2, 0.4, 0.1298], ["Si", 0.5, 0.5, 0.1298], ["Si", 0.4, 0.8, 0.1298], ["Si", 0.7, 0.9, 0.1298], ["Si", 0.6, 0.2, 0.1298], ["Si", 0.9, 0.3, 0.1298], ["Si", 0.8, 0.6, 0.1298], ["Si", 0.1, 0.7, 0.1298], ["C", 0.25, 0.25, 0.0974], ["C", 0.35, 0.95, 0.0974], ["C", 0.45, 0.65, 0.0974], ["C", 0.55, 0.35, 0.0974], ["C", 0.65, 0.05, 0.0974], ["C", 0.75, 0.75, 0.0974], ["C", 0.85, 0.45, 0.0974], ["C", 0.95, 0.15, 0.0974], ["C", 0.05, 0.85, 0.0974], ["C", 0.15, 0.55, 0.0974], ["Si", 0.0991, 0.2004, 0.0652], ["Si", 0.1975, 0.9037, 0.0656], ["Si", 0.3, 0.603, 0.0652], ["Si", 0.4043, 0.3037, 0.0637], ["Si", 0.5013, 0.0021, 0.066], ["Si", 0.5991, 0.6964, 0.0661], ["Si", 0.6961, 0.3953, 0.0635], ["Si", 0.8011, 0.0968, 0.0648], ["Si", 0.9025, 0.7976, 0.0659], ["Si", 0.0004, 0.4986, 0.0656], ["C", 0.1481, 0.0526, 0.0318], ["C", 0.4561, 0.1511, 0.0304], ["C", 0.3537, 0.458, 0.0299], ["C", 0.6433, 0.5478, 0.0304], ["C", 0.5508, 0.8488, 0.0349], ["C", 0.8556, 0.9441, 0.0329], ["C", 0.7476, 0.2429, 0.03], ["C", 0.0491, 0.3497, 0.0322], ["C", 0.9514, 0.6476, 0.033], ["C", 0.2472, 0.7552, 0.0332], ["Si", 0.9997, 0.9982, 0.9974], ["Si", 0.2984, 0.1099, 0.0027], ["Si", 0.1987, 0.4071, 0.0022], ["Si", 0.4893, 0.5328, 0.9937], ["Si", 0.3958, 0.8192, 0.0046], ["Si", 0.708, 0.8768, 0.0048], ["Si", 0.612, 0.1655, 0.995], ["Si", 0.9006, 0.2909, 0.9998], ["Si", 0.802, 0.589, 0.0034], ["Si", 0.0984, 0.7061, 0.0004], ["O", 0.0319, 0.3354, 0.5141], ["O", 0.6621, 0.4271, 0.5271], ["Nd", 0.8067, 0.7219, 0.8067], ["Nd", 0.6134, 0.0484, 0.6508], ["N", 0.2321, 0.133, 0.8822], ["N", 0.9689, 0.9117, 0.7847], ["Nd", 0.354, 0.1592, 0.7275], ["O", 0.0577, 0.9877, 0.5067], ["O", 0.7564, 0.6373, 0.4382], ["O", 0.6602, 0.0055, 0.9775], ["O", 0.0649, 0.7897, 0.8763], ["N", 0.0318, 0.8657, 0.6934], ["O", 0.7596, 0.5445, 0.8645], ["O", 0.5952, 0.2215, 0.9508], ["Nd", 0.1972, 0.6171, 0.8453], ["Nd", 0.9276, 0.1706, 0.4745], ["Nd", 0.4348, 0.4447, 0.786], ["O", 0.0667, 0.6531, 0.5125], ["O", 0.3962, 0.9625, 0.6853], ["O", 0.1566, 0.4191, 0.6016], ["O", 0.0741, 0.1049, 0.6031], ["Nd", 0.842, 0.005, 0.7325], ["Nd", 0.4802, 0.9885, 0.8228], ["O", 0.0312, 0.605, 0.7921], ["Nd", 0.2637, 0.6352, 0.5666], ["O", 0.8536, 0.449, 0.9768], ["Nd", 0.06, 0.4144, 0.7481], ["N", 0.0383, 0.3502, 0.4175], ["N", 0.0515, 0.8472, 0.9715], ["Nd", 0.7542, 0.3207, 0.8275], ["Nd", 0.2235, 0.9189, 0.91], ["O", 0.637, 0.8862, 0.7787], ["N", 0.4121, 0.491, 0.8573], ["Nd", 0.9067, 0.7938, 0.4762], ["N", 0.7459, 0.2443, 0.4193], ["Nd", 0.0796, 0.1064, 0.8145], ["O", 0.7527, 0.7341, 0.9776], ["O", 0.0672, 0.5039, 0.8886], ["Nd", 0.271, 0.9254, 0.4808], ["O", 0.9051, 0.247, 0.7746], ["Nd", 0.3051, 0.4731, 0.6691], ["N", 0.2631, 0.7462, 0.4191], ["Nd", 0.5733, 0.3893, 0.6017], ["Nd", 0.5351, 0.7486, 0.7295], ["N", 0.9067, 0.1895, 0.8666], ["O", 0.1483, 0.5523, 0.9778], ["Nd", 0.974, 0.3017, 0.6438], ["O", 0.5543, 0.8506, 0.4145], ["O", 0.7338, 0.9265, 0.6024], ["Nd", 0.8754, 0.5174, 0.5467], ["O", 0.075, 0.7817, 0.6067], ["O", 0.4414, 0.6928, 0.9756], ["Nd", 0.1503, 0.7937, 0.7517], ["Nd", 0.9058, 0.6674, 0.9085], ["O", 0.3905, 0.1072, 0.5103], ["N", 0.4953, 0.3306, 0.6742], ["O", 0.2522, 0.2577, 0.977], ["O", 0.7312, 0.8235, 0.8787], ["O", 0.7173, 0.8333, 0.6909], ["N", 0.3411, 0.429, 0.5188], ["Nd", 0.1691, 0.494, 0.472], ["O", 0.3119, 0.4325, 0.4116], ["O", 0.5379, 0.4819, 0.4369], ["Nd", 0.9325, 0.944, 0.568], ["O", 0.3821, 0.8076, 0.8689], ["N", 0.9487, 0.1487, 0.9712], ["O", 0.8539, 0.9486, 0.4141], ["N", 0.3153, 0.5917, 0.7369], ["O", 0.5181, 0.1526, 0.5919], ["O", 0.422, 0.5695, 0.6145], ["Nd", 0.5481, 0.6419, 0.8926], ["N", 0.1486, 0.0509, 0.4181], ["Nd", 0.0604, 0.2791, 0.9101], ["O", 0.2945, 0.9788, 0.7782], ["Nd", 0.5716, 0.637, 0.4922], ["O", 0.3497, 0.963, 0.9781], ["Nd", 0.5174, 0.2913, 0.4855], ["O", 0.23, 0.2851, 0.7797], ["O", 0.5528, 0.2411, 0.7639], ["O", 0.9364, 0.4983, 0.691], ["Nd", 0.6923, 0.3652, 0.7152], ["Nd", 0.2199, 0.2513, 0.5551], ["O", 0.447, 0.1518, 0.4145], ["Nd", 0.7486, 0.0556, 0.9036], ["N", 0.6487, 0.5676, 0.7655], ["Nd", 0.4321, 0.2869, 0.8998], ["N", 0.5925, 0.164, 0.8609], ["O", 0.9876, 0.6591, 0.414], ["O", 0.7723, 0.0598, 0.5154], ["N", 0.7651, 0.7312, 0.5257], ["N", 0.7957, 0.1775, 0.6797], ["Nd", 0.5757, 0.9642, 0.5469], ["O", 0.51, 0.4723, 0.9498], ["Nd", 0.1843, 0.9484, 0.6476], ["Nd", 0.8901, 0.7083, 0.6584], ["O", 0.1672, 0.2739, 0.6916], ["O", 0.8047, 0.4621, 0.6107], ["N", 0.4046, 0.7875, 0.5255]]}, "structure_after_r2scan": {"lattice_angstrom": [[8.708, 4.354, 0.0], [-4.354, 8.708, 0.0], [0.0, 0.0, 33.54]], "sites_fractional": [["Si", 0.0111, 0.0029, 0.3887], ["Si", 0.2956, 0.0992, 0.3902], ["Si", 0.1751, 0.3878, 0.3852], ["Si", 0.4703, 0.4812, 0.3956], ["Si", 0.4032, 0.7974, 0.3906], ["Si", 0.7016, 0.9002, 0.3891], ["Si", 0.6029, 0.1992, 0.3909], ["Si", 0.8915, 0.3019, 0.3906], ["Si", 0.8242, 0.615, 0.3941], ["Si", 0.1249, 0.7055, 0.3877], ["C", 0.2463, 0.2441, 0.3557], ["C", 0.3538, 0.9494, 0.358], ["C", 0.453, 0.6422, 0.3606], ["C", 0.5438, 0.3488, 0.3595], ["C", 0.6504, 0.0493, 0.3579], ["C", 0.7567, 0.751, 0.3586], ["C", 0.8454, 0.4573, 0.3598], ["C", 0.9476, 0.15, 0.3572], ["C", 0.0551, 0.8513, 0.3567], ["C", 0.1501, 0.5494, 0.3553], ["Si", 0.0967, 0.1973, 0.3242], ["Si", 0.2037, 0.9017, 0.3247], ["Si", 0.3025, 0.5979, 0.3249], ["Si", 0.3981, 0.2987, 0.325], ["Si", 0.5007, 0.9998, 0.3251], ["Si", 0.6024, 0.6963, 0.3265], ["Si", 0.6961, 0.4032, 0.3267], ["Si", 0.8, 0.0999, 0.325], ["Si", 0.9035, 0.801, 0.3247], ["Si", 0.9969, 0.5021, 0.3248], ["C", 0.15, 0.05, 0.2921], ["C", 0.45, 0.15, 0.2921], ["C", 0.35, 0.45, 0.2921], ["C", 0.65, 0.55, 0.2921], ["C", 0.55, 0.85, 0.2921], ["C", 0.85, 0.95, 0.2921], ["C", 0.75, 0.25, 0.2921], ["C", 0.05, 0.35, 0.2921], ["C", 0.95, 0.65, 0.2921], ["C", 0.25, 0.75, 0.2921], ["Si", 0.0, 0.0, 0.2596], ["Si", 0.3, 0.1, 0.2596], ["Si", 0.2, 0.4, 0.2596], ["Si", 0.5, 0.5, 0.2596], ["Si", 0.4, 0.8, 0.2596], ["Si", 0.7, 0.9, 0.2596], ["Si", 0.6, 0.2, 0.2596], ["Si", 0.9, 0.3, 0.2596], ["Si", 0.8, 0.6, 0.2596], ["Si", 0.1, 0.7, 0.2596], ["C", 0.25, 0.25, 0.2272], ["C", 0.35, 0.95, 0.2272], ["C", 0.45, 0.65, 0.2272], ["C", 0.55, 0.35, 0.2272], ["C", 0.65, 0.05, 0.2272], ["C", 0.75, 0.75, 0.2272], ["C", 0.85, 0.45, 0.2272], ["C", 0.95, 0.15, 0.2272], ["C", 0.05, 0.85, 0.2272], ["C", 0.15, 0.55, 0.2272], ["Si", 0.1, 0.2, 0.1947], ["Si", 0.2, 0.9, 0.1947], ["Si", 0.3, 0.6, 0.1947], ["Si", 0.4, 0.3, 0.1947], ["Si", 0.5, 1.0, 0.1947], ["Si", 0.6, 0.7, 0.1947], ["Si", 0.7, 0.4, 0.1947], ["Si", 0.8, 0.1, 0.1947], ["Si", 0.9, 0.8, 0.1947], ["Si", 1.0, 0.5, 0.1947], ["C", 0.15, 0.05, 0.1623], ["C", 0.45, 0.15, 0.1623], ["C", 0.35, 0.45, 0.1623], ["C", 0.65, 0.55, 0.1623], ["C", 0.55, 0.85, 0.1623], ["C", 0.85, 0.95, 0.1623], ["C", 0.75, 0.25, 0.1623], ["C", 0.05, 0.35, 0.1623], ["C", 0.95, 0.65, 0.1623], ["C", 0.25, 0.75, 0.1623], ["Si", 0.0, 0.0, 0.1298], ["Si", 0.3, 0.1, 0.1298], ["Si", 0.2, 0.4, 0.1298], ["Si", 0.5, 0.5, 0.1298], ["Si", 0.4, 0.8, 0.1298], ["Si", 0.7, 0.9, 0.1298], ["Si", 0.6, 0.2, 0.1298], ["Si", 0.9, 0.3, 0.1298], ["Si", 0.8, 0.6, 0.1298], ["Si", 0.1, 0.7, 0.1298], ["C", 0.25, 0.25, 0.0974], ["C", 0.35, 0.95, 0.0974], ["C", 0.45, 0.65, 0.0974], ["C", 0.55, 0.35, 0.0974], ["C", 0.65, 0.05, 0.0974], ["C", 0.75, 0.75, 0.0974], ["C", 0.85, 0.45, 0.0974], ["C", 0.95, 0.15, 0.0974], ["C", 0.05, 0.85, 0.0974], ["C", 0.15, 0.55, 0.0974], ["Si", 0.099, 0.2003, 0.0647], ["Si", 0.1975, 0.904, 0.0651], ["Si", 0.3004, 0.6033, 0.0646], ["Si", 0.4043, 0.3035, 0.0632], ["Si", 0.5013, 0.002, 0.0655], ["Si", 0.5983, 0.6973, 0.0654], ["Si", 0.6957, 0.3957, 0.0631], ["Si", 0.8006, 0.097, 0.0641], ["Si", 0.9023, 0.7984, 0.0653], ["Si", 0.0004, 0.4991, 0.0652], ["C", 0.1479, 0.0526, 0.0315], ["C", 0.4552, 0.1503, 0.0302], ["C", 0.3543, 0.458, 0.0297], ["C", 0.6426, 0.5483, 0.0301], ["C", 0.5502, 0.8499, 0.034], ["C", 0.8545, 0.9445, 0.0323], ["C", 0.7463, 0.2432, 0.0296], ["C", 0.0488, 0.35, 0.0321], ["C", 0.9513, 0.6483, 0.0327], ["C", 0.2478, 0.756, 0.0329], ["Si", 0.9992, 0.9987, 0.9963], ["Si", 0.2976, 0.1096, 0.0019], ["Si", 0.1989, 0.4073, 0.0021], ["Si", 0.4888, 0.5327, 0.9924], ["Si", 0.3945, 0.8203, 0.0033], ["Si", 0.7073, 0.8791, 0.0036], ["Si", 0.6098, 0.1666, 0.9942], ["Si", 0.9001, 0.2916, 0.9994], ["Si", 0.8015, 0.5894, 0.0033], ["Si", 0.0994, 0.7069, 0.9998], ["O", 0.0206, 0.3274, 0.5113], ["O", 0.6607, 0.442, 0.5294], ["Nd", 0.8478, 0.7788, 0.8175], ["Nd", 0.5789, 0.0863, 0.6456], ["N", 0.2229, 0.1503, 0.8829], ["N", 0.9758, 0.9377, 0.7823], ["Nd", 0.3263, 0.1534, 0.7226], ["O", 0.0182, 0.9749, 0.5043], ["O", 0.7519, 0.6372, 0.437], ["O", 0.6613, 0.0081, 0.976], ["O", 0.0473, 0.8053, 0.8726], ["N", 0.0307, 0.8386, 0.6923], ["O", 0.7544, 0.5671, 0.8706], ["O", 0.5859, 0.2231, 0.9502], ["Nd", 0.1951, 0.6257, 0.8492], ["Nd", 0.8995, 0.1655, 0.4749], ["Nd", 0.4193, 0.4161, 0.789], ["O", 0.0715, 0.6415, 0.5088], ["O", 0.3646, 0.0007, 0.6696], ["O", 0.0992, 0.4267, 0.5903], ["O", 0.062, 0.0951, 0.6026], ["Nd", 0.8391, 0.961, 0.7229], ["Nd", 0.5003, 0.0232, 0.8095], ["O", 0.0437, 0.628, 0.7935], ["Nd", 0.2599, 0.6228, 0.5615], ["O", 0.8528, 0.4498, 0.9771], ["Nd", 0.0561, 0.4337, 0.7491], ["N", 0.0397, 0.3485, 0.4163], ["N", 0.0514, 0.8466, 0.9704], ["Nd", 0.7518, 0.3636, 0.8321], ["Nd", 0.2127, 0.9309, 0.9065], ["O", 0.6567, 0.8718, 0.7822], ["N", 0.4052, 0.4919, 0.8575], ["Nd", 0.9145, 0.7776, 0.4744], ["N", 0.7483, 0.2442, 0.4181], ["Nd", 0.0532, 0.137, 0.8139], ["O", 0.7531, 0.7339, 0.9771], ["O", 0.0605, 0.5174, 0.8925], ["Nd", 0.2503, 0.9222, 0.482], ["O", 0.8993, 0.2932, 0.7799], ["Nd", 0.323, 0.4762, 0.674], ["N", 0.2609, 0.7494, 0.4187], ["Nd", 0.5686, 0.4096, 0.5991], ["Nd", 0.5563, 0.7028, 0.7419], ["N", 0.9002, 0.2061, 0.8681], ["O", 0.1492, 0.5523, 0.9783], ["Nd", 0.9637, 0.2931, 0.6465], ["O", 0.555, 0.8508, 0.4136], ["O", 0.6946, 0.9569, 0.5979], ["Nd", 0.8941, 0.5155, 0.551], ["O", 0.0294, 0.7618, 0.6018], ["O", 0.4409, 0.6931, 0.9749], ["Nd", 0.1564, 0.8009, 0.7521], ["Nd", 0.9046, 0.6844, 0.912], ["O", 0.3618, 0.1075, 0.5086], ["N", 0.5059, 0.3284, 0.6723], ["O", 0.2515, 0.2585, 0.9771], ["O", 0.7464, 0.8509, 0.8812], ["O", 0.7163, 0.7758, 0.6944], ["N", 0.3322, 0.4277, 0.5211], ["Nd", 0.1655, 0.4733, 0.4719], ["O", 0.3108, 0.4336, 0.4121], ["O", 0.5341, 0.4772, 0.4402], ["Nd", 0.8996, 0.9244, 0.5686], ["O", 0.3639, 0.8018, 0.8723], ["N", 0.9488, 0.1511, 0.9706], ["O", 0.8545, 0.9466, 0.415], ["N", 0.3219, 0.584, 0.7403], ["O", 0.5, 0.1869, 0.5848], ["O", 0.3996, 0.5636, 0.6134], ["Nd", 0.5366, 0.6455, 0.892], ["N", 0.1515, 0.0477, 0.4176], ["Nd", 0.0532, 0.2881, 0.911], ["O", 0.3179, 0.9667, 0.7679], ["Nd", 0.5819, 0.6394, 0.4942], ["O", 0.3462, 0.9634, 0.9765], ["Nd", 0.5178, 0.2891, 0.4914], ["O", 0.2111, 0.2774, 0.7769], ["O", 0.5205, 0.2007, 0.7616], ["O", 0.904, 0.468, 0.6951], ["Nd", 0.6922, 0.3337, 0.7207], ["Nd", 0.1998, 0.251, 0.5557], ["O", 0.4484, 0.1522, 0.4144], ["Nd", 0.7353, 0.0796, 0.9017], ["N", 0.6356, 0.5102, 0.7721], ["Nd", 0.4254, 0.2919, 0.8984], ["N", 0.5851, 0.1884, 0.8571], ["O", 0.9854, 0.6557, 0.4126], ["O", 0.708, 0.1087, 0.5081], ["N", 0.7747, 0.7451, 0.5262], ["N", 0.7929, 0.1536, 0.6803], ["Nd", 0.55, 0.9817, 0.5443], ["O", 0.5072, 0.4755, 0.948], ["Nd", 0.1603, 0.9236, 0.6414], ["Nd", 0.8798, 0.667, 0.6592], ["O", 0.1598, 0.3082, 0.6892], ["O", 0.8013, 0.4704, 0.6126], ["N", 0.3995, 0.7869, 0.5224]]}, "definitions": "The barrier for holes is the channel's valence edge less the insulator's, and that for electrons is the insulator's conduction edge less the channel's. By our own rule, the glass's valence edge passes over one filled level for every 20 anions, which in oxides usually puts it 0.2 to 0.7 eV under the highest, and with nitrogen can put it further. Its conduction edge passes over up to as many empty levels that are spread over fewer than ten atoms.", "run_times": ["r²SCAN and HSE06 on the channel's crystal in our DFT code (8 atoms): 9 s on 16 vCPUs (AMD EPYC).", "melt, quench and vibrations of the glass with PET-MAD, 6 runs (92 atoms): 1,351 to 1,465 s each on 4 vCPUs (AMD EPYC).", "r²SCAN relaxation of the glass in our DFT code, 6 runs (92 atoms): 174 to 1,582 s each on 16 vCPUs (AMD EPYC, Intel Xeon).", "levels of the glass in our DFT code, once with HSE06 and twice with dielectric-dependent PBE0, 6 runs (92 atoms): 245 to 805 s each on 16 vCPUs (AMD EPYC, Intel Xeon).", "melt and quench of the insulator on the channel with PET-MAD, 10 runs (228 atoms): 499 to 1,244 s each on 16 vCPUs (AMD EPYC, Intel Xeon).", "r²SCAN relaxation of the stack in our DFT code, 10 runs (228 atoms): 117 to 385 s each on 16 vCPUs (AMD EPYC, Intel Xeon)."]}